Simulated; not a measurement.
{"formula": "Tl3Cr2VSe6", "space_group": "C2/m", "property": "relaxed structure and formation energy", "method": {"name": "r²SCAN", "program": "our DFT code", "known_error": "On magnetic metals in our tests, it missed measured formation enthalpies by 0.08 eV per atom and volumes by 2% on average. Its competing phases and elements may have used any of our builds. Put on one zero, their energies agreed within 0.13 meV per atom in nine of ten, but about one magnetic run in fifty ended in another state."}, "notes": ["A learned potential took the relaxation's first steps, and DFT finished it. No distortion of lower symmetry was looked for, except any that an order of spins or orbitals brings, so the crystal may be unstable against one.", "The values with spin–orbit coupling rest on a further run, with no atom moved and the spins started along c. All the others leave it out. In our tests on six compounds, our DFT code and VASP differed by 0.01 eV per atom on average in the coupling's effect on the formation energy.", "The hull is built from a list of measured and predicted phases of these elements, in the same method. Most of those were relaxed by a learned potential and then loosely by DFT, which in a few left the potential's cell as it was.", "In our tests the cohesive energies of 22 transition metals missed by 0.4 eV per atom on average, and a compound carries its elements' errors in proportion.", "Without spin–orbit coupling, which lowers free atoms of Tl, Pb, Bi and Po, the cohesive energy is too high.", "The states at the Fermi level are averaged over about 0.1 eV.", "A label such as Tl1 counts that element's sites, in the structure's order.", "Our list of phases has no other structure of this formula, so none was compared.", "Without a U, r²SCAN can turn an insulating sulfide or selenide with moments into a metal, as r²SCAN did GaV₄S₈ in our tests, though most such metals had no gap in HSE06 either.", "r²SCAN can give a metal moments that are too large, or that the real one lacks, and can choose the wrong order."], "structure": {"cell": {"a": 6.607, "b": 11.511, "c": 7.778, "beta": 106.58}, "sites": [["Tl", "2a", 0, 0, 0], ["Tl", "4g", 0, 0.3348, 0], ["Cr", "4h", 0, 0.167, 0.5], ["V", "2d", 0, 0.5, 0.5], ["Se", "4i", 0.2238, 0, 0.6794], ["Se", "8j", 0.2287, 0.3313, 0.6818]], "relaxed_in": "r²SCAN", "before_relaxation": {"source": "a calculated one from the Alexandria database", "space_group": "C2/m", "cell": {"a": 6.633, "b": 11.495, "c": 7.816, "beta": 106.5}, "sites": [["Tl", "2a", 0, 0, 0], ["Tl", "4g", 0, 0.3345, 0], ["Cr", "4h", 0, 0.1667, 0.5], ["V", "2d", 0, 0.5, 0.5], ["Se", "4i", 0.2245, 0, 0.678], ["Se", "8j", 0.2276, 0.3325, 0.6797]]}}, "values": {"formation_energy_eV_per_atom": -0.732, "energy_above_hull_meV_per_atom": 19, "cohesive_energy_eV_per_atom": 3.49, "band_gap_eV": 0.0, "states_at_fermi_level_per_eV_per_atom": 0.24, "unenhanced_sommerfeld_coefficient_mJ_per_K2_per_mol_of_atoms": 0.57, "density_g_per_cm3": 7.27, "volume_Å3_per_atom": 23.62, "magnetic_order": "ferromagnetic", "kind_of_order_is_decided_in_this_method": true, "net_moment_μB_per_formula_unit": 8.13, "formation_energy_with_spin_orbit_eV_per_atom": -0.699, "band_gap_with_spin_orbit_eV": 0.0, "states_at_fermi_level_with_spin_orbit_per_eV_per_atom": 0.26, "dimensions_of_bonding": 3, "is_polar": false, "nearest_neighbours_Å": {"Cr–Se": 2.58, "V–Se": 2.59, "Tl–Se": 3.23}, "neighbours": {"Tl1": "6 Se (2 at 3.24 and 4 at 3.25 Å)", "Tl2": "6 Se (2 at 3.23 and 4 at 3.25 Å)", "Cr": "6 Se at 2.58 Å [CrSe₆ octahedron, angles 84 to 95°]", "V": "6 Se (2 at 2.59 and 4 at 2.61 Å) [VSe₆ octahedron, angles 84 to 96°]", "Se1": "2 Cr at 2.58 Å, 1 V at 2.59 Å and 3 Tl (1 at 3.24 and 2 at 3.25 Å)", "Se2": "2 Cr at 2.58 Å, 1 V at 2.61 Å and 3 Tl (1 at 3.23 and 2 at 3.25 Å)"}, "shortest_distances_of_other_pairs_Å": {"Tl–Tl": 3.8, "Cr–Cr": 3.82, "Cr–V": 3.82}, "lowest_mixture_of_other_formulas": [{"formula": "TlCrSe2", "space_group": "P-3m1", "share_of_atoms": 0.667, "formation_energy_eV_per_atom": -0.723, "structure_is_by_analogy": true}, {"formula": "V3Se4", "space_group": "C2/m", "share_of_atoms": 0.167, "formation_energy_eV_per_atom": -1.047, "structure_is_from": "the Materials Project"}, {"formula": "Tl3VSe4", "space_group": "I-43m", "share_of_atoms": 0.095, "formation_energy_eV_per_atom": -0.658, "structure_is_from": "the Materials Project"}, {"formula": "Tl2Se", "space_group": "P3", "share_of_atoms": 0.071, "formation_energy_eV_per_atom": -0.45, "structure_is_by_analogy": true}], "energy_above_that_mixture_meV_per_atom": 19}, "notes_on_the_results": {"notes": ["Through its 6 Se, each Tl shares edges with 6 Tl, 4 Cr and 2 V, and corners with 4 Cr and 2 V. Through its 6 Se, Cr shares edges with 6 Tl, 3 Cr and 3 V, and corners with 6 Tl. Through its 6 Se, V shares edges with 6 Tl and 6 Cr, and corners with 6 Tl.", "The formation energy is relative to hcp Tl, antiferromagnetic bcc Cr, bcc V and trigonal Se.", "It has no gap, as the valence and conduction bands overlap, by at least 0.50 eV.", "With spin–orbit coupling it has no gap, as the valence and conduction bands, of both spins together, overlap by at least 0.50 eV. Without it there is none, as they overlap by at least 0.50 eV. The two overlaps come from different k-points, so a change in them needn't all be the coupling's."]}, "run_times": {"relaxation_and_ground_state": ["The learned potential PET-OMat, first guess at the structure, which DFT may not use (12 atoms): 8 s on 4 vCPUs (AMD EPYC).", "Our DFT code, r²SCAN single point (12 atoms, 32 k-points, spin-polarised): 29 s on 4 vCPUs (Intel Xeon).", "Our DFT code, r²SCAN single point, 15 runs (spin-polarised, light settings): from 22 s (24 atoms, 80 k-points) to 79 s (24 atoms, 90 k-points) on 16 vCPUs, summing to 9.5 min.", "Our DFT code, r²SCAN relaxation, 5 runs (spin-polarised): from 61 s (12 atoms, 384 k-points, 2 steps) to 2.5 min (24 atoms, 192 k-points, 4 steps) on 16 vCPUs, summing to 8.1 min.", "Our DFT code, r²SCAN single point with band energies, 3 runs (12 atoms, 384 k-points, spin-polarised): from 31 s (bands at 17 k-points) to 94 s (bands at 227 k-points) on 16 vCPUs, summing to 3.4 min.", "Our DFT code, r²SCAN single point with density of states (12 atoms, 80 k-points, 640-point k-mesh for the density of states, spin-polarised): 41 s on 16 vCPUs (Intel Xeon).", "Our DFT code, r²SCAN+SOC single point with density of states (12 atoms, 80 k-points, 640-point k-mesh for the density of states): 1.8 min on 16 vCPUs (Intel Xeon).", "Our DFT code, r²SCAN+SOC single point with band energies (12 atoms, 80 k-points, bands at 17 k-points): 77 s on 16 vCPUs (Intel Xeon).", "Together these used 6.6 vCPU-hours."]}}